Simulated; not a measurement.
{"formula": "Nb4AlSnC2", "space_group": "P-6m2", "property": "plasma frequency and Fermi velocity", "method": {"name": "r²SCAN", "program": "The DFT code and BoltzTraP2 26.3.1", "known_error": "In our tests on 28 metals, its plasma frequencies missed the measured ones by 13% in the median and were mostly too high, most of all in the magnets Fe and FeSn, at 1.7 and 2.6 times the measured."}, "notes": ["BoltzTraP2 interpolated the bands from 144 irreducible k-points. The sums over the Fermi surface are at 300 K, without spin–orbit coupling. The plasma frequency is Drude's, unscreened. All electrons are taken to have one mean free path λ, which isn't calculated. Correlations that make electrons heavier are left out."], "structure": {"cell": {"a": 3.177, "c": 13.906}, "sites": [["Nb", "2g", 0, 0, 0.3315], ["Nb", "2h", "1/3", "2/3", 0.1589], ["Al", "1a", 0, 0, 0], ["Sn", "1d", "1/3", "2/3", 0.5], ["C", "2i", "2/3", "1/3", 0.2452]], "relaxed_in": "r²SCAN", "starting_structure": "a calculated one, made by putting other elements into a structure from the Materials Project or the Crystallography Open Database and relaxing it with the learned potential PET-OMat"}, "values": {"plasma_frequency_eV": 4.67, "rms_fermi_velocity_1e5_m_per_s": 5.21, "resistivity_times_mean_free_path_1e-16_ohm_m2": 13.3, "lowest_plasma_frequency_eV": 1.99, "highest_plasma_frequency_eV": 5.54, "resistivity_times_mean_free_path_along_best_axis_1e-16_ohm_m2": 9.68, "resistivity_times_mean_free_path_along_worst_axis_1e-16_ohm_m2": 54.8}, "ground_state": {"method": "r²SCAN", "program": "dft", "energy_above_hull_meV_per_atom": 17, "magnetic_order": "none"}, "notes_on_the_results": {"notes": ["The plasma frequency is 5.54 eV in the ab plane and 1.99 along c, with a root mean square of 4.67. On their own k-mesh, these sums have 0.47 states per eV and atom at the Fermi level.", "The resistivity times λ is 9.68 × 10⁻¹⁶ Ω m² in the ab plane and 54.8 along c, with a harmonic mean of 13.3."]}, "run_times": {"this_property": ["r²SCAN single point with band energies, 2 runs (8 atoms, 432 k-points): 15 s (bands at 81 k-points) and 19 s (bands at 144 k-points) on 4 vCPUs (AMD EPYC).", "r²SCAN single point with band energies (8 atoms, 432 k-points, bands at 320 k-points): 10 s on 16 vCPUs (AMD EPYC).", "BoltzTraP2, band interpolation and Boltzmann transport, 2 runs (8 atoms, 4 bands): 6 s (144 irreducible k-points) and 7 s (81 irreducible k-points) on 4 vCPUs (AMD EPYC).", "Together these used 5.8 vCPU-minutes."]}}